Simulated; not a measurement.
{"formula": "CdGa4Sb4Se", "space_group": "R3m", "property": "point defect", "of": {"defect": "O on Sb's site", "site": ["Sb", "3a", 0, 0, 0.9478]}, "method": {"name": "HSE06 supercell at one k-point, with the atoms held where r²SCAN+rVV10 left them after a search in PBEsol, and corrected for its size", "program": "VASP 6.6.1, with our DFT code for the band gap and the permittivities, and pydefect 0.10.1 for the correction"}, "notes": ["Only the nearest neighbours are listed, so longer bonds may be left out.", "The remaining notes are on the crystal's structure and ground state.", "The ground state's two gaps alone don't show whether spin–orbit coupling has inverted the bands.", "With spin–orbit coupling a gap in r²SCAN+rVV10 is usually too narrow, unless the bands are inverted, so it needn't be nearer the real one than the gap without."], "caution": "Some of these results are doubtful; see the notes after them.", "values": {"host_band_gap_eV": 0.8, "stable_charges": null, "transition_levels": [{"charges": "+1/-1", "above_valence_band_eV": null, "below_conduction_band_eV": null}]}, "structure": {"cell": {"a": 4.312, "c": 53.007}, "sites": [["Cd", "3a", 0, 0, 0], ["Ga", "3a", 0, 0, 0.1981], ["Ga", "3a", 0, 0, 0.3986], ["Ga", "3a", 0, 0, 0.5979], ["Ga", "3a", 0, 0, 0.7982], ["Sb", "3a", 0, 0, 0.1481], ["Sb", "3a", 0, 0, 0.5479], ["Sb", "3a", 0, 0, 0.7481], ["Sb", "3a", 0, 0, 0.9478], ["Se", "3a", 0, 0, 0.3526]], "relaxed_in": "r²SCAN+rVV10", "starting_structure": "a calculated one, made by putting other elements into a structure from the Materials Project or the Crystallography Open Database and relaxing it with the learned potential PET-OMat"}, "ground_state": {"method": "r²SCAN+rVV10", "program": "our DFT code", "energy_above_hull_meV_per_atom": 7, "magnetic_order": "none"}, "notes_on_the_results": {"notes": ["Charges from +1 to −1 were calculated, in a supercell of 70 atoms whose images lie 11.4 Å apart. There, at one mean-value k-point, away from Γ, VASP relaxed 13 defect structures with PBEsol, and then, with r²SCAN+rVV10, the best at each charge that the defect held. A relaxation stops, often at its first step in the second functional, once it is predicted to gain under 4 meV more in the first or 8 meV in the second, and that gain is counted. One that runs out of steps may have up to 50 meV left. The size correction (after Kumagai and Oba) uses a static permittivity of 13.3, from our DFT code's perturbation theory with r²SCAN. That functional gives this crystal a direct gap of only 0.47 eV, so the permittivity is a rough one, from a coarse k-mesh that avoids the points of high symmetry. Of three sites it is on the one that is lowest at a charge of +1, by 0.36 and 0.38 eV in PBEsol. Its other charges were started only there, and on another site its levels may differ. Of the four sites that Sb has, only three were calculated.", "VASP then ran HSE06 on three of the defect's structures and on the perfect cell, with the atoms held. Those are the states that were stable in r²SCAN or might become so, and the hybrid hasn't tested any other charge. The valence-band top is the perfect cell's highest level, moved by r²SCAN's step from its k-point to the true top, and the gap of 0.8 eV is HSE06's by our DFT code. These values leave out spin–orbit coupling, which narrows the ground state's gap by 0.21 eV.", "As the Fermi level rises through the gap, the defect's charge seems to go from +1 to −1. (+1/−1) isn't settled: at a charge of 0, the search for a trapped electron found only one that has at most a quarter of its orbital on any one atom, and whose depth this method can't give. Whatever that state's energy, the charges +1 and −1 cross 0.64 eV above the valence-band top and 0.15 eV below the conduction-band bottom, so the donor level is at least that deep. The charge of −1 may not be stable at all, since the state at a charge of 0 may lie lower.", "Counting from the valence-band top, the study from r²SCAN+rVV10's energies, in the same gap, has (+1/−1) at 0.41 eV.", "At a charge of +1, it has 3 Ga at 2.01 to 2.04 Å, where Sb had 3 Ga at 2.64 Å and 1 Cd at 2.77 Å (of which 1 Cd is now 4.11 Å away), and lies 0.6 Å off the site, and one Cd atom has moved 0.7 Å away from the defect's site. At a charge of −1, it has 3 Ga at 1.94 to 2.30 Å and 1 Cd at 2.88 Å, where Sb had 3 Ga at 2.64 Å and 1 Cd at 2.77 Å, and lies 0.8 Å off the site, and one Ga atom has moved 0.9 Å towards the defect's site.", "These further numbers aren't settled. By HSE06's own states, at +1, 0 and −1, (+1/0) lies 0.08 eV inside the conduction band.", "The remaining notes are on the crystal's structure and ground state.", "In r²SCAN+rVV10, a gap as narrow as this crystal's is often half the real one, or less."], "on_the_method": {"known_error": "Twenty donors' levels were 0.13 eV from measured ones on average, but the eight deeper than 0.1 eV were 0.3 off and the worst 1.2."}}, "run_times": {"this_property": ["Our DFT code, r²SCAN single point, 2 runs (10 atoms): 5 s (49 k-points) and 10 s (169 k-points) on 4 vCPUs (AMD EPYC 9R45).", "Our DFT code, r²SCAN single point with band energies, 2 runs (10 atoms, 100 k-points): 11 s (bands at 20 k-points) and 19 s (bands at 55 k-points) on 4 vCPUs.", "Our DFT code, HSE06 single point with band energies (10 atoms, 64 k-points, bands at 3 k-points): 2.7 min on 16 vCPUs (AMD EPYC).", "Our DFT code, r²SCAN single point with band energies (10 atoms, 100 k-points, bands at 4 k-points): 11 s on 4 vCPUs (AMD EPYC).", "Our DFT code, r²SCAN DFPT permittivity and Born charges with their ground state (10 atoms, 25 k-points): 5.5 min on 4 vCPUs (AMD EPYC).", "Our DFT code, r²SCAN DFPT Γ-point phonons with their ground state (10 atoms, 25 k-points): 6.0 min on 16 vCPUs (AMD EPYC).", "pydefect, finite-size charge corrections, 17 runs: 2 to 4 s each on 4 vCPUs, summing to 50 s.", "Its runs, timed or not, include those on the perfect crystal, and the semilocal search for the defect's structures."]}}